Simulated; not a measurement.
{"series": "Ni through monolayer h-BN with a single B vacancy, under biaxial tension", "what_changes": "the strain", "about": "These values are gathered from the members' own records, and the series may have further members that aren't given here. A pair of members is compared in the methods that have both. The methods disagree on it if two put it in opposite orders, each by more than any stated margin, and it's otherwise too close to tell if one is within that margin. Signs are counted likewise. A percentage is null where the mean size is within the margin. Agreement between methods doesn't show that they're right.", "quantities": [{"quantity": "the barrier for one neutral atom to pass through, from where it lands on the upper face (0 where it falls into the opening; a low one can hide a deep trap, as it leaves out the energy to get away), in eV", "methods_and_checks": ["Plane-wave PAW DFT in our DFT code, on a neutral, free-standing sheet. r²SCAN+rVV10 (in TaS₂ and NbS₂, rev-vdW-DF2) relaxed the minima and paths, which the learned potential PET-MAD-S 1.6 proposed, and the other functionals are single points at its structures. The barriers are unchecked, as we found no measured one for a metal's passage through a known opening. Against related measurements, mostly on supported sheets or bulk crystals, r²SCAN+rVV10 missed two of our marks. Taking a top under the free atom's energy plus 0.3 eV as passable, it gave 4 of 5 reported outcomes (3 of them inferred with DFT's help), but not the only one that was blocked, Au at bilayer silica. For K on graphene it gave a binding 46% (0.46 eV) stronger, and a height just over 7% lower, than those on graphite, against marks of 25% and 7%. It met our marks on 6 bond lengths in graphene's holes (1.2% off on average; 4 are EXAFS fits of N-doped carbon powders) and on adatoms' sites and magnetism (5 of 6 right, but not Co's site). The search can miss a lower path or minimum. A second one, with other random starts and twice the effort, moved 5 of 58 random cases' barriers by over 0.1 eV: one down by 0.4 eV (53%), and four up by 8 to 14%. Another learned potential led DFT to a barrier over 0.1 eV lower in 2 of 27 (by 4 to 5%), and to such a deeper minimum in 1 of 28 (by 7% of its binding). Cells about twice as large moved 10 barriers by 0.05 eV on average (1.5% of their mean, but 45% of the smallest), and their binding energies by up to 7%, though the cases that depend most on the k-mesh weren't among them. In 4 cases VASP, on the same structures, differed by up to 0.02 eV in the barrier (at most 8%) and up to 0.13 eV in the binding energy (29% of that one)."], "members": [{"member": "0%", "note": "In r²SCAN+rVV10 the opening holds the atom 7.4 eV more tightly than the perfect sheet does, so getting away costs more than passing.", "r²SCAN+rVV10": 0.83, "HSE06+rVV10": 0.86, "rev-vdW-DF2": 0.86, "RPBE": 0.88}, {"member": "2%", "note": "In r²SCAN+rVV10 the opening holds the atom 7.2 eV more tightly than the perfect sheet does, so getting away costs more than passing.", "r²SCAN+rVV10": 0.74, "HSE06+rVV10": 0.74, "rev-vdW-DF2": 0.77, "RPBE": 0.83}, {"member": "4%", "note": "In r²SCAN+rVV10 the cell's moment is 1 μB at the upper landing and 3 at the top, so the barrier assumes that the spin changes freely on the way. In r²SCAN+rVV10 the opening holds the atom 7.2 eV more tightly than the perfect sheet does, so getting away costs more than passing.", "r²SCAN+rVV10": 0.29, "HSE06+rVV10": 0.16, "rev-vdW-DF2": 0.45, "RPBE": 0.5}, {"member": "6%", "note": "A negative barrier means that those single points put the top's structure under the landing's, so that they show no barrier at that structure. In r²SCAN+rVV10 the opening holds the atom 7.0 eV more tightly than the perfect sheet does, so getting away costs more than passing. The top is a crossing of two electronic states, and not a smooth saddle. Other functionals would put that crossing elsewhere, so their single points there are probably too low.", "r²SCAN+rVV10": 0.05, "HSE06+rVV10": -0.04, "rev-vdW-DF2": 0.09, "RPBE": 0.09}], "agreement": {"margin": 0.1, "all methods": {"on_each_member's_sign": {"agree": 3, "disagree": 0, "too_close_to_tell": 1}, "on_each_pair's_order": {"agree": 5, "disagree": 0, "too_close_to_tell": 1}}, "HSE06+rVV10 against r²SCAN+rVV10": {"on_each_member's_sign": {"agree": 3, "disagree": 0, "too_close_to_tell": 1}, "on_each_pair's_order": {"agree": 5, "disagree": 0, "too_close_to_tell": 1}, "mean_difference": -0.0475, "mean_absolute_difference_as_percent_of_the_mean_size": 13.1, "mean_absolute_difference_in_changes_between_members_as_percent_of_their_mean_size": 20.4}, "rev-vdW-DF2 against r²SCAN+rVV10": {"on_each_member's_sign": {"agree": 3, "disagree": 0, "too_close_to_tell": 1}, "on_each_pair's_order": {"agree": 5, "disagree": 0, "too_close_to_tell": 1}, "mean_difference": 0.065, "mean_absolute_difference_as_percent_of_the_mean_size": 13.6, "mean_absolute_difference_in_changes_between_members_as_percent_of_their_mean_size": 14.3}, "RPBE against r²SCAN+rVV10": {"on_each_member's_sign": {"agree": 3, "disagree": 0, "too_close_to_tell": 1}, "on_each_pair's_order": {"agree": 5, "disagree": 0, "too_close_to_tell": 1}, "mean_difference": 0.0975, "mean_absolute_difference_as_percent_of_the_mean_size": 20.4, "mean_absolute_difference_in_changes_between_members_as_percent_of_their_mean_size": 19.7}}}, {"quantity": "the atom's binding energy in the deepest minimum that was found at the opening with the sheet's atoms in their places, from the free atom (positive where it binds), in eV", "methods_and_checks": ["Plane-wave PAW DFT in our DFT code, on a neutral, free-standing sheet. r²SCAN+rVV10 (in TaS₂ and NbS₂, rev-vdW-DF2) relaxed the minima and paths, which the learned potential PET-MAD-S 1.6 proposed, and the other functionals are single points at its structures. The barriers are unchecked, as we found no measured one for a metal's passage through a known opening. Against related measurements, mostly on supported sheets or bulk crystals, r²SCAN+rVV10 missed two of our marks. Taking a top under the free atom's energy plus 0.3 eV as passable, it gave 4 of 5 reported outcomes (3 of them inferred with DFT's help), but not the only one that was blocked, Au at bilayer silica. For K on graphene it gave a binding 46% (0.46 eV) stronger, and a height just over 7% lower, than those on graphite, against marks of 25% and 7%. It met our marks on 6 bond lengths in graphene's holes (1.2% off on average; 4 are EXAFS fits of N-doped carbon powders) and on adatoms' sites and magnetism (5 of 6 right, but not Co's site). The search can miss a lower path or minimum. A second one, with other random starts and twice the effort, moved 5 of 58 random cases' barriers by over 0.1 eV: one down by 0.4 eV (53%), and four up by 8 to 14%. Another learned potential led DFT to a barrier over 0.1 eV lower in 2 of 27 (by 4 to 5%), and to such a deeper minimum in 1 of 28 (by 7% of its binding). Cells about twice as large moved 10 barriers by 0.05 eV on average (1.5% of their mean, but 45% of the smallest), and their binding energies by up to 7%, though the cases that depend most on the k-mesh weren't among them. In 4 cases VASP, on the same structures, differed by up to 0.02 eV in the barrier (at most 8%) and up to 0.13 eV in the binding energy (29% of that one)."], "members": [{"member": "0%", "r²SCAN+rVV10": 8.03, "HSE06+rVV10": 7.56, "rev-vdW-DF2": 8.08, "RPBE": 7.3}, {"member": "2%", "r²SCAN+rVV10": 8.06, "HSE06+rVV10": 7.58, "rev-vdW-DF2": 8.14, "RPBE": 7.23}, {"member": "4%", "r²SCAN+rVV10": 8.13, "HSE06+rVV10": 7.6, "rev-vdW-DF2": 8.25, "RPBE": 7.32}, {"member": "6%", "note": "The top is a crossing of two electronic states, and not a smooth saddle. Other functionals would put that crossing elsewhere, so their single points there are probably too low.", "r²SCAN+rVV10": 8.1, "HSE06+rVV10": 7.52, "rev-vdW-DF2": 8.24, "RPBE": 7.33}], "agreement": {"margin": 0.1, "all methods": {"on_each_member's_sign": {"agree": 4, "disagree": 0}, "on_each_pair's_order": {"agree": 0, "disagree": 0, "too_close_to_tell": 6}}, "HSE06+rVV10 against r²SCAN+rVV10": {"on_each_member's_sign": {"agree": 4, "disagree": 0}, "on_each_pair's_order": {"agree": 0, "disagree": 0, "too_close_to_tell": 6}, "mean_difference": -0.515, "mean_absolute_difference_as_percent_of_the_mean_size": 6.4, "mean_absolute_difference_in_changes_between_members_as_percent_of_their_mean_size": null}, "rev-vdW-DF2 against r²SCAN+rVV10": {"on_each_member's_sign": {"agree": 4, "disagree": 0}, "on_each_pair's_order": {"agree": 0, "disagree": 0, "too_close_to_tell": 6}, "mean_difference": 0.0975, "mean_absolute_difference_as_percent_of_the_mean_size": 1.2, "mean_absolute_difference_in_changes_between_members_as_percent_of_their_mean_size": null}, "RPBE against r²SCAN+rVV10": {"on_each_member's_sign": {"agree": 4, "disagree": 0}, "on_each_pair's_order": {"agree": 0, "disagree": 0, "too_close_to_tell": 6}, "mean_difference": -0.785, "mean_absolute_difference_as_percent_of_the_mean_size": 9.7, "mean_absolute_difference_in_changes_between_members_as_percent_of_their_mean_size": null}}}]}